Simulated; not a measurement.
{"material": "amorphous SiO₂/largely crystalline HfO₂ with an oxide layer of Sr, at 10.9×10¹⁴ cations/cm²", "family": "thinner and thicker dipole layers between amorphous silica and largely crystalline hafnia", "design": {"dopant": "Sr", "codopant": null, "share": 50, "cations": 12}, "added_cations_1e14_per_cm2": {"Sr": 10.88}, "method": "Learned potentials made this structure. NEP89 quenched the two films, and PET-MAD relaxed them, and then, with every mass set to 25 u, melted the middle of the stack at 5000 K, held it at 3200 K for 4.5 ps, cooled it to 1400 K in 9 ps and then to 100 K, and relaxed it. r²SCAN at 500 eV (PAW, Γ point, dipole correction) then relaxed it for up to 12 steps, towards 0.12 eV/Å. Atoms tagged 0 stayed where the potentials put them, and those tagged 2 moved as one body. The undoped stacks' and crystalline oxides' values were calculated beforehand in the DFT code, with the same PAW files. A threshold shift is the vacuum step of a blank, which is the same stack with a layer of HfO₂, less this stack's. The blank's layer has as many cations as this one. What HSE06 adds to the blank is taken from a blank with eight. No cell was tested for whether bonds still join the silica to the hafnia.", "check_against_measurements": "At this dose the method failed its check. With La, Al and Y, mean shifts from the blank were 0.37 V off, where predicting no shift gives 0.29, though the three came out in the measured order. From the stack with no layer, which wasn't the check's zero, they were 0.20 V off. The measured values were interpolated or scaled from other doses, and the other elements and quantities are unchecked at this one. Measured with Sr alone, in other stacks: the most negative of five caps of unknown dose (Kirsch et al., Applied Physics Letters, 2008), whose shifts were 0.25 to 0.6 V in size (Sivasubramani et al., VLSI Symposium 2007).", "limits": "There is no silicon channel, gate metal or fixed charge, and the layer was put at the interface by hand. The potentials have no explicit long-range electrostatics. PET-MAD's energies favour large dipoles more than r²SCAN's do, so it probably exaggerates differences between layers. The slab's free faces can set its gap. The melt's height is fixed by an assumed volume for each oxide, which the added thickness mostly repeats.", "note": "This is one small glass. Its step scatters from glass to glass by 0.6 to 1.2 V, depending on the layer, so only the mean of many is a prediction. A state's shares are as the DFT code divides it among the atoms, and another division would give other shares.", "zero_of_the_shifts": "The blank only adds HfO₂ to HfO₂, which should shift nothing, yet its vacuum step lies 0.41 ± 0.05 V from that of the stack with no layer, for an unknown cause. So the zero of these shifts is unsure by about that much, and those from the blank were mostly more negative than the measured ones.", "threshold_shift_of_all_cells_V": {"mean": -1.608, "standard_error": 0.092, "cells": 128, "mean_from_the_stack_with_no_layer": -1.198}, "r2SCAN": {"vacuum_step_hafnia_less_silica_eV": 0.265, "slab_gap_eV": 3.408, "highest_filled_state_shares": {"O": 0.92, "Si": 0.0, "Hf": 0.02, "Sr": 0.06}, "lowest_empty_state_shares": {"O": 0.68, "Si": 0.27, "Hf": 0.0, "Sr": 0.05}, "threshold_shift_V": -2.248, "largest_force_left_eV_per_angstrom": 0.09, "dopants": {"Sr": {"effective_coordination_number": 5.09, "oxygen_bond_angstrom": 2.51, "share_of_its_oxygens_on_Si": 0.64, "share_of_its_oxygens_on_Hf": 0.38}}, "Si_O_Si_bridges": 40, "oxygens_on_one_Si": 16, "O_O_bonds": 0}, "structure_from_the_learned_potentials": {"cell_angstrom": [10.5, 10.5, 30.0], "elements": "O Si O O O O O O O O O O O Si Si Si O O Si Si O O O O Si Si O Si Si O Si O Si O O O O Si O Si Si O O O Si O O O O O Si O O O O O O O Si O Si O Si O O Si Si Si Si O O O Hf O O Hf Hf O O O O O O O O O O O O Hf O O O Hf O Hf O O O O O O Hf O Hf O O Hf Hf Hf O O Hf O O O Hf Hf O O O O Hf O Hf Hf O Hf O Hf O Hf O O Hf Hf O O O Hf O O O Hf O O Sr O O Sr O Sr Sr Sr Sr O O O Sr Sr O Sr Sr O O Sr O Sr", "tags": "011001110001000011001101111100011001001110000010100101100001111000110011111211222221112122211112112122211122112122221122112121221122211222111212111111111111111111111111", "positions_angstrom": [[9.02, 7.674, 5.907], [10.472, 6.04, 13.769], [3.409, 7.03, 10.451], [6.569, 7.898, 8.517], [5.704, 0.952, 7.558], [2.29, 9.166, 15.368], [9.378, 6.062, 14.94], [2.684, 1.874, 9.255], [7.184, 9.766, 5.969], [5.627, 4.313, 5.341], [6.888, 3.154, 7.225], [5.234, 0.18, 16.053], [9.786, 10.264, 5.866], [10.114, 6.482, 6.245], [3.222, 9.884, 6.187], [6.782, 3.162, 5.597], [8.817, 7.431, 10.012], [2.052, 9.359, 12.75], [4.653, 4.762, 6.606], [9.652, 3.538, 5.881], [5.792, 6.071, 10.309], [0.904, 6.366, 10.338], [3.261, 10.345, 7.739], [5.176, 2.722, 9.603], [4.723, 6.826, 11.383], [2.332, 6.19, 9.606], [2.188, 9.925, 10.092], [10.144, 7.204, 10.945], [9.175, 4.836, 8.503], [6.327, 1.685, 5.107], [5.993, 0.391, 6.034], [7.49, 9.737, 10.318], [1.228, 8.905, 14.169], [0.166, 2.249, 5.74], [3.303, 5.57, 6.182], [0.083, 8.733, 11.223], [5.41, 5.811, 7.572], [2.508, 6.942, 6.599], [8.522, 2.516, 12.607], [4.052, 2.166, 12.797], [7.942, 8.628, 9.284], [2.224, 7.022, 8.191], [3.272, 8.268, 6.106], [9.987, 6.098, 7.837], [8.67, 9.215, 6.397], [1.891, 0.118, 5.566], [5.198, 8.244, 11.899], [4.352, 3.371, 7.443], [4.968, 3.358, 13.508], [10.084, 5.055, 5.434], [0.534, 0.724, 6.269], [9.624, 4.322, 9.945], [1.067, 7.062, 5.887], [5.005, 1.013, 12.18], [3.304, 2.972, 11.519], [8.748, 9.251, 8.019], [8.274, 3.358, 5.025], [9.363, 3.619, 7.464], [5.638, 2.512, 8.031], [3.091, 1.54, 13.892], [6.78, 10.197, 15.975], [4.366, 5.772, 12.561], [3.507, 3.112, 9.921], [4.597, 10.316, 5.467], [0.81, 0.624, 7.898], [6.348, 6.304, 8.772], [1.207, 9.892, 11.454], [5.137, 4.98, 13.773], [2.168, 0.381, 8.788], [7.698, 5.417, 8.767], [1.085, 7.254, 14.071], [2.873, 4.598, 9.524], [0.206, 7.485, 19.457], [6.941, 3.834, 16.658], [7.277, 8.85, 21.344], [2.041, 0.838, 24.542], [1.904, 10.119, 20.756], [0.037, 0.743, 20.473], [3.79, 7.236, 24.974], [3.79, 10.043, 24.914], [7.289, 10.045, 24.922], [7.292, 1.987, 24.972], [3.791, 4.794, 24.92], [5.08, 1.254, 19.673], [3.813, 3.673, 21.24], [2.005, 6.458, 19.294], [9.031, 4.84, 22.966], [2.027, 8.903, 19.21], [9.04, 7.562, 23.158], [9.04, 0.84, 24.544], [5.539, 10.088, 22.961], [3.792, 9.185, 21.22], [8.751, 6.313, 19.473], [5.716, 10.179, 20.726], [0.287, 8.822, 21.288], [2.041, 6.088, 24.546], [7.3, 4.041, 21.299], [5.488, 4.09, 19.164], [9.03, 10.089, 22.96], [7.498, 0.751, 20.424], [7.289, 4.796, 24.928], [5.54, 4.84, 22.965], [5.542, 0.839, 24.546], [4.033, 3.159, 17.351], [5.508, 5.052, 20.91], [5.52, 8.966, 19.152], [3.79, 1.984, 24.972], [0.292, 3.425, 23.446], [0.558, 2.306, 19.29], [1.991, 5.068, 20.814], [2.038, 4.836, 22.964], [6.986, 9.67, 14.411], [3.793, 8.674, 23.443], [2.042, 2.31, 23.155], [5.541, 7.561, 23.161], [2.038, 10.085, 22.959], [3.848, 7.55, 19.546], [9.16, 4.732, 20.754], [0.288, 10.044, 24.912], [0.292, 7.236, 24.972], [0.226, 6.073, 21.004], [7.303, 8.938, 16.929], [0.291, 8.673, 23.442], [0.338, 3.564, 21.314], [7.291, 3.43, 23.449], [8.951, 10.018, 20.85], [7.292, 7.238, 24.975], [3.792, 3.425, 23.446], [9.337, 3.491, 19.114], [5.338, 4.882, 17.18], [0.292, 1.985, 24.971], [9.039, 6.09, 24.549], [5.543, 2.312, 23.16], [5.972, 6.703, 19.994], [7.216, 7.746, 18.721], [5.542, 6.089, 24.55], [9.041, 2.313, 23.158], [0.29, 4.794, 24.917], [4.204, 6.566, 17.846], [3.834, 2.749, 19.325], [0.623, 1.453, 17.552], [2.041, 7.559, 23.157], [1.978, 3.792, 19.218], [7.29, 8.679, 23.446], [9.034, 8.927, 19.148], [0.062, 7.274, 17.502], [4.434, 9.734, 13.845], [7.837, 0.901, 16.326], [10.306, 9.61, 14.334], [7.73, 4.479, 11.507], [6.922, 6.362, 17.32], [2.927, 1.178, 16.269], [5.146, 10.077, 10.286], [9.074, 5.16, 17.191], [7.206, 2.636, 14.605], [6.716, 5.227, 13.616], [4.635, 5.425, 15.25], [2.428, 1.306, 19.823], [8.678, 0.068, 12.532], [0.337, 3.112, 11.838], [9.647, 6.48, 12.318], [7.329, 7.236, 14.966], [9.875, 9.896, 16.825], [3.733, 6.221, 21.078], [0.719, 4.677, 13.545], [2.206, 6.824, 16.478], [0.447, 0.752, 11.612], [7.152, 2.158, 18.467]]}, "structure_after_r2SCAN": {"cell_angstrom": [10.5, 10.5, 30.0], "elements": "O Si O O O O O O O O O O O Si Si Si O O Si Si O O O O Si Si O Si Si O Si O Si O O O O Si O Si Si O O O Si O O O O O Si O O O O O O O Si O Si O Si O O Si Si Si Si O O O Hf O O Hf Hf O O O O O O O O O O O O Hf O O O Hf O Hf O O O O O O Hf O Hf O O Hf Hf Hf O O Hf O O O Hf Hf O O O O Hf O Hf Hf O Hf O Hf O Hf O O Hf Hf O O O Hf O O O Hf O O Sr O O Sr O Sr Sr Sr Sr O O O Sr Sr O Sr Sr O O Sr O Sr", "tags": "011001110001000011001101111100011001001110000010100101100001111000110011111211222221112122211112112122211122112122221122112121221122211222111212111111111111111111111111", "positions_angstrom": [[9.02, 7.674, 5.907], [10.524, 6.114, 13.659], [3.444, 7.096, 10.373], [6.569, 7.898, 8.517], [5.704, 0.952, 7.558], [2.294, 9.252, 15.248], [9.383, 6.19, 14.765], [2.703, 1.879, 9.222], [7.184, 9.766, 5.969], [5.627, 4.313, 5.341], [6.888, 3.154, 7.225], [5.295, 0.235, 15.922], [9.786, 10.264, 5.866], [10.114, 6.482, 6.245], [3.222, 9.884, 6.187], [6.782, 3.162, 5.597], [8.817, 7.438, 9.969], [2.09, 9.436, 12.645], [4.653, 4.762, 6.606], [9.652, 3.538, 5.881], [5.789, 6.064, 10.292], [0.928, 6.372, 10.31], [3.261, 10.345, 7.739], [5.181, 2.748, 9.592], [4.716, 6.831, 11.346], [2.358, 6.203, 9.596], [2.236, 9.902, 10.053], [10.166, 7.231, 10.872], [9.175, 4.836, 8.503], [6.327, 1.685, 5.107], [5.993, 0.391, 6.034], [7.463, 9.748, 10.289], [1.254, 8.973, 14.044], [0.166, 2.249, 5.74], [3.303, 5.57, 6.182], [0.104, 8.759, 11.12], [5.41, 5.811, 7.572], [2.508, 6.942, 6.599], [8.599, 2.606, 12.511], [4.056, 2.202, 12.741], [7.928, 8.635, 9.273], [2.224, 7.022, 8.191], [3.272, 8.268, 6.106], [9.987, 6.098, 7.837], [8.67, 9.215, 6.397], [1.891, 0.118, 5.566], [5.23, 8.218, 11.906], [4.352, 3.371, 7.443], [5.004, 3.4, 13.396], [10.084, 5.055, 5.434], [0.534, 0.724, 6.269], [9.666, 4.338, 9.924], [1.067, 7.062, 5.887], [4.976, 1.043, 12.093], [3.272, 2.998, 11.483], [8.748, 9.251, 8.019], [8.274, 3.358, 5.025], [9.363, 3.619, 7.464], [5.638, 2.512, 8.031], [3.1, 1.596, 13.844], [6.86, 10.339, 15.786], [4.249, 5.742, 12.437], [3.51, 3.126, 9.896], [4.597, 10.316, 5.467], [0.81, 0.624, 7.898], [6.348, 6.304, 8.772], [1.21, 9.925, 11.372], [5.111, 5.034, 13.634], [2.168, 0.381, 8.788], [7.698, 5.417, 8.767], [1.135, 7.329, 13.904], [2.892, 4.618, 9.488], [0.381, 7.694, 19.175], [7.079, 4.046, 16.4], [7.491, 9.059, 21.021], [2.242, 1.073, 24.228], [2.098, 10.339, 20.439], [0.251, 0.983, 20.232], [3.991, 7.472, 24.659], [3.991, 10.279, 24.6], [7.49, 10.281, 24.608], [7.493, 2.222, 24.658], [3.992, 5.03, 24.605], [5.268, 1.492, 19.461], [3.993, 3.903, 20.939], [2.188, 6.678, 18.978], [9.232, 5.076, 22.652], [2.217, 9.129, 18.896], [9.241, 7.798, 22.844], [9.241, 1.076, 24.23], [5.74, 10.324, 22.646], [3.988, 9.406, 20.907], [8.908, 6.541, 19.221], [5.921, 10.389, 20.437], [0.493, 9.042, 20.965], [2.242, 6.324, 24.232], [7.478, 4.268, 20.984], [5.654, 4.312, 18.882], [9.231, 10.325, 22.646], [7.705, 0.958, 20.116], [7.49, 5.032, 24.613], [5.741, 5.076, 22.651], [5.743, 1.075, 24.232], [4.21, 3.316, 17.089], [5.678, 5.284, 20.621], [5.712, 9.205, 18.85], [3.992, 2.22, 24.658], [0.493, 3.661, 23.132], [0.716, 2.533, 19.02], [2.175, 5.292, 20.506], [2.239, 5.072, 22.65], [7.03, 9.847, 14.205], [3.994, 8.91, 23.129], [2.243, 2.546, 22.84], [5.742, 7.797, 22.846], [2.239, 10.321, 22.645], [4.037, 7.79, 19.263], [9.34, 4.958, 20.476], [0.49, 10.28, 24.598], [0.493, 7.472, 24.658], [0.419, 6.297, 20.703], [7.471, 9.087, 16.67], [0.492, 8.909, 23.128], [0.534, 3.794, 21.003], [7.492, 3.666, 23.135], [9.158, 10.245, 20.55], [7.493, 7.474, 24.66], [3.993, 3.661, 23.132], [9.499, 3.708, 18.849], [5.486, 5.082, 16.952], [0.494, 2.221, 24.657], [9.24, 6.326, 24.235], [5.744, 2.548, 22.846], [6.126, 6.945, 19.727], [7.396, 7.949, 18.473], [5.743, 6.325, 24.236], [9.242, 2.549, 22.844], [0.491, 5.03, 24.603], [4.394, 6.795, 17.571], [4.005, 2.952, 19.056], [0.667, 1.658, 17.292], [2.242, 7.795, 22.842], [2.15, 4.005, 18.911], [7.491, 8.915, 23.132], [9.236, 9.151, 18.849], [0.195, 7.442, 17.229], [4.442, 9.798, 13.808], [7.883, 1.068, 16.134], [10.323, 9.674, 14.125], [7.778, 4.54, 11.441], [7.06, 6.557, 17.08], [2.991, 1.262, 16.234], [5.108, 10.037, 10.279], [9.189, 5.343, 16.97], [7.251, 2.735, 14.469], [6.666, 5.367, 13.418], [4.612, 5.536, 15.08], [2.602, 1.482, 19.402], [8.679, 0.17, 12.401], [0.412, 3.144, 11.841], [9.668, 6.502, 12.224], [7.378, 7.39, 14.722], [9.968, 10.073, 16.588], [3.904, 6.45, 20.776], [0.783, 4.746, 13.51], [2.338, 6.89, 16.304], [0.454, 0.794, 11.426], [7.318, 2.408, 18.25]]}, "run_times": ["melt and quench of 2 cells with the learned potential PET-MAD, 64 runs (168 atoms): 3,206 to 5,577 s each on 4 vCPUs (AMD EPYC, Intel Xeon).", "r²SCAN relaxation, 128 runs (168 atoms): 98 to 1,326 s each on 16 vCPUs (AMD EPYC, Intel Xeon).", "HSE06 single point, 4 runs (168 atoms): 426 to 1,154 s each on 16 vCPUs (AMD EPYC, Intel Xeon)."]}